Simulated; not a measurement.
{"formula": "SrMgIn2", "space_group": "Pnma", "property": "electric field gradients and quadrupole couplings", "method": {"name": "r²SCAN", "program": "dft", "known_error": "In our tests on 74 crystals, 83 quadrupole couplings of various elements lay typically 10% from the measured ones, and within 25% four times in five, though small ones can be far off."}, "notes": ["The gradients are for atoms at rest. Vzz is the tensor's principal value of largest size. A coupling is the size of eQVzz/h, for the isotope's tabulated quadrupole moment Q (Stone, IAEA, INDC(NDS)-0833, 2021). A site's number counts its element's sites in the structure's order.", "Spin–orbit coupling is left out, which can move the gradients at and beside In. In our tests it moved some heavy elements' by next to nothing, and Bi's in Bi₂Se₃ by over half."], "caution": "Some of these results are doubtful; see the notes after them.", "structure": {"cell": {"a": 7.824, "b": 4.928, "c": 11.583}, "sites": [["Sr", "4c", 0.214, 0.25, 0.1714], ["Mg", "4c", 0.4549, 0.25, 0.9013], ["In", "4c", 0.0726, 0.25, 0.8501], ["In", "4c", 0.2812, 0.25, 0.4641]], "relaxed_in": "r²SCAN", "starting_structure": "a calculated one from the Alexandria database"}, "values": {"sites": {"Sr": {"Vzz_1e21_V_per_m2": 2.25, "asymmetry": 0.4, "isotope": "87Sr", "quadrupole_coupling_size_MHz": 16.6, "highest_NQR_line_MHz": 2.72}, "Mg": {"Vzz_1e21_V_per_m2": 0.63, "asymmetry": 0.36, "isotope": "25Mg", "quadrupole_coupling_size_MHz": 3.04, "highest_NQR_line_MHz": 0.889}, "In1": {"Vzz_1e21_V_per_m2": 4.93, "asymmetry": 0.02, "Vzz_axis": "at 83° to its shortest bond (to In)", "isotope": "115In", "quadrupole_coupling_size_MHz": 92.0, "highest_NQR_line_MHz": 15.3}, "In2": {"Vzz_1e21_V_per_m2": -4.34, "asymmetry": 0.67, "Vzz_axis": "at 34° to its shortest bond (to Mg)", "isotope": "115In", "quadrupole_coupling_size_MHz": 80.9, "highest_NQR_line_MHz": 13.0}}}, "ground_state": {"method": "r²SCAN", "program": "dft", "energy_above_hull_meV_per_atom": 25, "magnetic_order": "none"}, "notes_on_the_results": {"notes": ["By Löwdin's projections, In1's p orbital along the axis of Vzz holds 0.73 electrons, and the two across it 0.83 each on average; In2's p orbital along the axis of Vzz holds 0.90 electrons, and the two across it 0.86 each on average. These counts move charge from anions to cations, so they compare only between sites with like neighbours, and to about 0.03 electron. In our tests an imbalance of under 0.2 electron followed the gradient poorly.", "At Sr and Mg, a coarser mesh of k-points may change the gradient by up to a quarter, or by 0.04 × 10²¹ V/m² where it is small."]}, "run_times": {"this_property": ["r²SCAN single point with electric field gradients, 2 runs (16 atoms): 13 s (210 k-points) and 23 s (432 k-points) on 16 vCPUs (AMD EPYC).", "r²SCAN single point (16 atoms, 210 k-points): 24 s on 16 vCPUs (AMD EPYC).", "Together these used 16 vCPU-minutes."]}}